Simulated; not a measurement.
{"formula": "TlCr5Se8", "space_group": "C2/m", "property": "relaxed structure and ground state", "method": {"name": "r²SCAN", "program": "VASP 6.6.1", "in_general": "The crystal is relaxed with density functional theory in VASP, a plane-wave PAW code, using r²SCAN, a meta-GGA functional, with spin. DFT starts from a learned potential's guess (PET-MAD or PET-OMat) where that lies near the starting structure, and from the starting structure too where the guess goes far. A few collinear magnetic orders are tried wherever a moment survives, and the relaxation keeps the starting symmetry unless such an order lowers it. All this is at 0 K, for perfectly ordered crystals, without zero-point energy, spin–orbit coupling, a Hubbard U or long-range dispersion forces. VASP gives the energies, forces and stresses, and our own optimiser moves the atoms and the cell, with the stress corrected for the finite cutoff.", "caveats": ["Spin–orbit coupling, which is left out, may narrow or close this gap. In our tests on 202 insulators with thallium, pooled over methods from PBE and r²SCAN to hybrids and G₀W₀, it took 0.15 eV off the gap in the median, and up to 1.0."]}, "structure": {"cell": {"a": 18.945, "b": 3.665, "c": 9.095, "beta": 105.33}, "sites": [["Tl", "2a", 0, 0, 0], ["Cr", "2d", 0, 0.5, 0.5], ["Cr", "4i", 0.1578, 0, 0.4743], ["Cr", "4i", 0.2045, 0, 0.8342], ["Se", "4i", 0.0761, 0, 0.6514], ["Se", "4i", 0.2619, 0, 0.3441], ["Se", "4i", 0.3299, 0, 0.0111], ["Se", "4i", 0.4165, 0, 0.6773]], "relaxed_in": "r²SCAN", "starting_structure": "a measured one from the Crystallography Open Database", "before_relaxation": {"space_group": "C2/m", "cell": {"a": 18.699, "b": 3.594, "c": 8.942, "beta": 104.7}, "sites": [["Tl", "2a", 0, 0, 0], ["Cr", "2d", 0, 0.5, 0.5], ["Cr", "4i", 0.1571, 0, 0.4819], ["Cr", "4i", 0.2046, 0, 0.8336], ["Se", "4i", 0.0738, 0, 0.6613], ["Se", "4i", 0.2604, 0, 0.3425], ["Se", "4i", 0.3319, 0, 0.007], ["Se", "4i", 0.415, 0, 0.6789]]}}, "values": {"volume_Å3_per_atom": 21.75, "density_g_per_cm3": 5.98, "formation_energy_eV_per_atom": -0.83, "cohesive_energy_eV_per_atom": 3.66, "band_gap_eV": 0.44, "least_direct_gap_eV": 0.66, "magnetic_order": "ferromagnetic", "net_spin_moment_μB_per_formula_unit": 15.0, "largest_atomic_spin_moment_μB": 2.94}, "measured": ["Measured at an unlisted temperature: a = 18.699 Å, b = 3.594 Å, c = 8.942 Å and β = 104.70° (Klepp and Boller, Journal of Solid State Chemistry 48, 388, 1983; COD 1536714). The relaxed volume is 4.8% larger. In the measured cell, the relaxed fractional coordinates put every atom within 0.11 Å of its measured place."], "notes_on_the_results": {"notes": ["Relaxed TlCr₅Se₈: space group C2/m, 14 atoms in the primitive cell, 21.75 Å³ per atom, 5.98 g/cm³", "Neighbours: Tl has 10 Se (4 at 3.47, 4 at 3.73 and 2 at 3.81 Å) and 2 Tl at 3.66 Å. Cr1 has 6 Se (4 at 2.51 and 2 at 2.54 Å) [CrSe₆ octahedron, angles 86 to 94°]. Cr2 and Cr3 have 6 Se at 2.49 to 2.66 Å [CrSe₆ octahedron, angles 84 to 98°]. Se1 has 4 Cr (3 at 2.51 and 1 at 2.56 Å) and 1 Tl at 3.81 Å. Se2 has 5 Cr (1 at 2.55, 2 at 2.63 and 2 at 2.66 Å). Se3 and Se4 have 3 Cr at 2.49 to 2.54 Å and 2 Tl at 3.47 to 3.73 Å. The shortest Cr–Cr distance is 3.16 Å.", "Formation energy: −0.830 eV per atom, from hcp Tl (space group P6_3/mmc), antiferromagnetic bcc Cr (space group Im-3m) and trigonal Se (space group P3_121).", "Magnetism: ferromagnetic, with a net moment of 15.00 μB per formula unit (μ₀M = 0.574 T). The moments within atomic spheres, whose radii are about 0.4 of each atom's shortest bond and so grow with it, are Cr1 2.89, Cr2 2.94, Cr3 2.93, Se1 −0.11, Se2 −0.09, Se3 −0.15, Se4 −0.12 μB.", "This is the lowest state found from 28 collinear starts. On the structure relaxed from parallel spins, rougher runs with fewer k-points give the states these energies in meV per Cr, by the share of pairs that are opposed: parallel, 0; all of Cr2–Cr3 at 3.16 Å, none of Cr3–Cr3 at 3.56 Å, none of Cr1–Cr2 at 3.57 Å, all of Cr2–Cr2 at 3.86 Å, all of Cr1–Cr3 at 4.62 Å and all of Cr2–Cr3 at 4.84 Å, +7.2; none of Cr2–Cr3 at 3.16 Å, none of Cr3–Cr3 at 3.56 Å, none of Cr1–Cr2 at 3.57 Å, all of Cr2–Cr2 at 3.86 Å, none of Cr1–Cr3 at 4.62 Å and none of Cr2–Cr3 at 4.84 Å, +9.5. With each relaxed and with the full k-points, the best other state lies 2.9 meV per Cr higher. The gap depends on that small lead: on the k-points of the final runs in r²SCAN, the opposed order at +2.9 meV per Cr has a gap about 0.3 eV wider than this one's. The list leaves out further states, from +11.7 up.", "Band gap (r²SCAN): 0.44 eV, indirect, from the zone-boundary point k = (1, 0, −0.5) to a point near k = (1, 0.47, −0.5). Both edges belong to the majority spin. The least direct gap within one spin is 0.66 eV, at a point near k = (0, 0.16, 0). Spin–orbit coupling, which is left out, may narrow or close this gap. In our tests on 202 insulators with thallium, pooled over methods from PBE and r²SCAN to hybrids and G₀W₀, it took 0.15 eV off the gap in the median, and up to 1.0. Here k is in the reciprocal axes of the conventional cell."]}, "run_times": {"this_calculation": ["VASP, r²SCAN single point, 9 runs (14 atoms, light settings): from 4.6 min (25 k-points, spin-polarised) to 12 min (36 k-points) on 4 vCPUs, summing to 70 min.", "VASP, r²SCAN single point, 23 runs (spin-polarised): from 6.0 min (14 atoms, 80 k-points) to 15 min (28 atoms, 18 k-points, light settings) on 16 vCPUs, summing to 4.1 h.", "VASP, r²SCAN single point (56 atoms, 32 k-points, spin-polarised, light settings): 55 min on 32 vCPUs (AMD EPYC).", "The learned potential PET-OMat, finite-difference Hessian to precondition DFT's relaxation, 5 runs: from 8 s (14 atoms) to 11 s (28 atoms) on 4 vCPUs (AMD EPYC), summing to 49 s.", "VASP, r²SCAN relaxation, 4 runs (spin-polarised): from 15 min (14 atoms, 40 k-points, 5 steps) to 57 min (28 atoms, 20 k-points, 5 steps) on 16 vCPUs, summing to 1.8 h.", "VASP, r²SCAN relaxation (28 atoms, 40 k-points, spin-polarised, 3 steps): 26 min on 32 vCPUs (AMD EPYC).", "VASP, r²SCAN single point with band energies (14 atoms, 80 k-points, bands at 231 k-points, spin-polarised): 35 min on 16 vCPUs (Intel Xeon).", "Together these used 151 vCPU-hours."]}}